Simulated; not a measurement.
{"formula": "YCu2Al4", "space_group": "Pnma", "property": "electric field gradients and quadrupole couplings", "method": {"name": "r²SCAN", "program": "dft", "known_error": "In our tests on 74 crystals, 83 quadrupole couplings of various elements lay typically 10% from the measured ones, and within 25% four times in five, though small ones can be far off."}, "notes": ["The gradients are for atoms at rest. Vzz is the tensor's principal value of largest size. A coupling is the size of eQVzz/h, for the isotope's tabulated quadrupole moment Q (Stone, IAEA, INDC(NDS)-0833, 2021). A site's number counts its element's sites in the structure's order."], "caution": "Some of these results are doubtful; see the notes after them.", "values": {"sites": {"Y": {"Vzz_1e21_V_per_m2": 4.01, "asymmetry": 0.47}, "Cu1": {"Vzz_1e21_V_per_m2": 1.18, "asymmetry": 0.16, "Vzz_axis": "at 53° to its shortest bond (to Al)", "isotope": "63Cu", "quadrupole_coupling_size_MHz": 6.3, "highest_NQR_line_MHz": 3.16}, "Cu2": {"Vzz_1e21_V_per_m2": 1.7, "asymmetry": 0.33, "Vzz_axis": "towards a neighbouring Al", "isotope": "63Cu", "quadrupole_coupling_size_MHz": 9.03, "highest_NQR_line_MHz": 4.6}, "Al1": {"Vzz_1e21_V_per_m2": 1.51, "asymmetry": 0.91, "isotope": "27Al", "quadrupole_coupling_size_MHz": 5.36, "highest_NQR_line_MHz": 1.44}, "Al2": {"Vzz_1e21_V_per_m2": -1.62, "asymmetry": 0.99, "isotope": "27Al", "quadrupole_coupling_size_MHz": 5.74, "highest_NQR_line_MHz": 1.52}, "Al3": {"Vzz_1e21_V_per_m2": -1.46, "asymmetry": 0.19, "isotope": "27Al", "quadrupole_coupling_size_MHz": 5.17, "highest_NQR_line_MHz": 1.54}, "Al4": {"Vzz_1e21_V_per_m2": 2.88, "asymmetry": 0.15, "isotope": "27Al", "quadrupole_coupling_size_MHz": 10.2, "highest_NQR_line_MHz": 3.05}}}, "structure": {"cell": {"a": 16.812, "b": 4.156, "c": 6.536}, "sites": [["Y", "4c", 0.1375, 0.25, 0.0095], ["Cu", "4c", 0.2199, 0.25, 0.5253], ["Cu", "4c", 0.461, 0.25, 0.7476], ["Al", "4c", 0.0731, 0.25, 0.4961], ["Al", "4c", 0.3059, 0.25, 0.2203], ["Al", "4c", 0.3138, 0.25, 0.8219], ["Al", "4c", 0.4675, 0.25, 0.3297]], "relaxed_in": "r²SCAN", "starting_structure": "a calculated one from the Alexandria database"}, "ground_state": {"method": "r²SCAN", "program": "dft", "energy_above_hull_meV_per_atom": 36, "magnetic_order": "none"}, "notes_on_the_results": {"notes": ["At Cu1, a coarser mesh of k-points changes the gradient by 14%.", "By Löwdin's projections, Cu1's d orbitals hold 9.67 electrons, and dxy + dx²−y² − (dxz + dyz)/2 − dz² is −0.01, with z along the axis of Vzz; Cu2's d orbitals hold 9.68 electrons, and dxy + dx²−y² − (dxz + dyz)/2 − dz² is −0.03, with z along the axis of Vzz. These counts move charge from anions to cations, so they compare only between sites with like neighbours, and to about 0.03 electron. A positive imbalance makes Vzz more positive, but uneven p orbitals, which aren't counted, often outweigh it.", "At Y, Al1, Al2, Al3 and Al4, a coarser mesh of k-points may change the gradient by up to a quarter, or by 0.04 × 10²¹ V/m² where it is small.", "Where the asymmetry is near 1, Vzz's sign and axis say little."]}, "run_times": {"this_property": ["r²SCAN single point with electric field gradients, 2 runs (28 atoms): 21 s (120 k-points) and 30 s (216 k-points) on 16 vCPUs (Intel Xeon).", "r²SCAN single point (28 atoms, 192 k-points): 21 s on 16 vCPUs (AMD EPYC).", "Together these used 19 vCPU-minutes."]}}